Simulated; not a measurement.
{"formula": "Ba6PtRu2O12Cl2", "space_group": "P-3m1", "property": "electric field gradients and quadrupole couplings", "method": {"name": "r²SCAN", "program": "dft", "known_error": "In our tests on 74 crystals, none a known magnet or with a U, 83 quadrupole couplings lay typically 10% from the measured ones, but small ones can be far off, and in four salts with nearly degenerate d orbitals Fe's Mössbauer splittings were mostly 1.6 to 3 times too large."}, "notes": ["The gradients are for atoms at rest. Vzz is the tensor's principal value of largest size. A coupling is the size of eQVzz/h, for the isotope's tabulated quadrupole moment Q (Stone, IAEA, INDC(NDS)-0833, 2021). A site's number counts its element's sites in the structure's order.", "Spin–orbit coupling is left out, which can move the gradients at and beside Pt. In our tests it moved some heavy elements' by next to nothing, and Bi's in Bi₂Se₃ by over half.", "The gradients are those of the magnetic state, whose order, uneven filling of the orbitals or slight distortion can give a site a gradient or an asymmetry that the structure's symmetry forbids. Where it makes a site's atoms differ, the largest is given. An NQR line leaves out the hyperfine field of that order, which would split it.", "The remaining notes are on the crystal's structure and ground state.", "The magnetic orders were compared without spin–orbit coupling, which is strong on Ru, and can change which is lowest.", "r²SCAN can choose the wrong magnetic order, or give one to a crystal that really has none."], "caution": "Some of these results are doubtful; see the notes after them.", "structure": {"cell": {"a": 5.825, "c": 15.143}, "sites": [["Ba", "2d", "1/3", "2/3", 0.081], ["Ba", "2d", "1/3", "2/3", 0.3644], ["Ba", "2d", "1/3", "2/3", 0.7863], ["Pt", "1a", 0, 0, 0], ["Ru", "2c", 0, 0, 0.1816], ["O", "6i", 0.1517, 0.8483, 0.9133], ["O", "6i", 0.1609, 0.8391, 0.2424], ["Cl", "2d", "1/3", "2/3", 0.5775]], "relaxed_in": "r²SCAN", "starting_structure": "a measured one from the Crystallography Open Database"}, "values": {"sites": {"Ba1": {"Vzz_1e21_V_per_m2": 6.32, "asymmetry": 0.01, "isotope": "137Ba", "quadrupole_coupling_size_MHz": 36.1, "highest_NQR_line_MHz": 18.0}, "Ba2": {"Vzz_1e21_V_per_m2": -14.8, "asymmetry": 0.0, "isotope": "137Ba", "quadrupole_coupling_size_MHz": 84.3, "highest_NQR_line_MHz": 42.2}, "Ba3": {"Vzz_1e21_V_per_m2": 0.94, "asymmetry": 0.07, "isotope": "137Ba", "quadrupole_coupling_size_MHz": 5.39, "highest_NQR_line_MHz": 2.7}, "Pt": {"Vzz_1e21_V_per_m2": null}, "Ru": {"Vzz_1e21_V_per_m2": 0.105, "asymmetry": 0.99, "isotope": "101Ru", "quadrupole_coupling_size_MHz": 1.17, "highest_NQR_line_MHz": 0.311}, "O1": {"Vzz_1e21_V_per_m2": -9.16, "asymmetry": 0.95, "isotope": "17O", "quadrupole_coupling_size_MHz": 5.67, "highest_NQR_line_MHz": 1.51}, "O2": {"Vzz_1e21_V_per_m2": 6.23, "asymmetry": 0.27, "isotope": "17O", "quadrupole_coupling_size_MHz": 3.86, "highest_NQR_line_MHz": 1.14}, "Cl": {"Vzz_1e21_V_per_m2": -0.4, "asymmetry": 0.03, "Vzz_axis": "along c (towards a neighbouring Ba)", "isotope": "35Cl", "quadrupole_coupling_size_MHz": 0.785, "highest_NQR_line_MHz": 0.393}}}, "ground_state": {"method": "r²SCAN", "program": "dft", "energy_above_hull_meV_per_atom": 1, "magnetic_order": "antiferromagnetic"}, "notes_on_the_results": {"notes": ["In 10²¹ V/m², Vzz comes out as −0.1 (asymmetry 0.76) at Pt. That isn't given as a value, since it's what is left of large parts that cancel, on which our codes have disagreed.", "By Löwdin's projections, Cl's p orbital along the axis of Vzz holds 1.83 electrons, and the two across it 1.86 each on average. These counts move charge from anions to cations, so they compare only between sites with like neighbours, and to about 0.03 electron. In our tests an imbalance of under 0.2 electron followed the gradient poorly.", "Where the asymmetry is near 1, Vzz's sign and axis say little.", "The remaining notes are on the crystal's structure and ground state.", "A non-collinear magnetic order, of which none was calculated, is likely to be lower.", "Without a U, the gap in r²SCAN of a compound with moments on an open d shell can be several times too narrow."]}, "run_times": {"this_property": ["r²SCAN single point with electric field gradients (46 atoms, 96 k-points, spin-polarised): 3.4 min on 16 vCPUs (AMD EPYC).", "r²SCAN single point (46 atoms, 96 k-points, spin-polarised): 4.5 min on 16 vCPUs (AMD EPYC).", "Together these used 2.1 vCPU-hours."]}}